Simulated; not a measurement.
{"formula": "IrP2", "space_group": "P2_1/c", "property": "point defect", "of": {"defect": "Ir vacancy"}, "method": {"name": "HSE06 supercell at one k-point, with the atoms held where r²SCAN left them after a search in PBEsol, and corrected for its size", "program": "VASP 6.6.1, with our DFT code for the band gap and the permittivities, and pydefect 0.10.1 for the correction"}, "notes": ["Charges from +3 to −3 were calculated, in a supercell of 72 atoms whose images lie 11.0 Å apart. There, at one mean-value k-point, away from Γ, VASP relaxed 21 defect structures with PBEsol, and then, with r²SCAN, the best at each charge that the defect held. A relaxation stops, often at its first step in the second functional, once it is predicted to gain under 4 meV more in the first or 8 meV in the second, and that gain is counted. One that runs out of steps may have up to 50 meV left. The size correction (after Kumagai and Oba) uses a static permittivity of 20 to 22 by axis.", "Each charge's spin was chosen at a k-point that splits degenerate levels, and in PBEsol unless another came close there, so a higher one may be the true one."], "caution": "Some of these results are doubtful; see the notes after them.", "structure": {"cell": {"a": 5.771, "b": 5.806, "c": 5.87, "beta": 111.32}, "sites": [["Ir", "4e", 0.2278, 0.0011, 0.2085], ["P", "4e", 0.1654, 0.1235, 0.8119], ["P", "4e", 0.3422, 0.6183, 0.1298]], "relaxed_in": "r²SCAN", "starting_structure": "a calculated one from the Materials Project"}, "values": {"host_band_gap_eV": 1.17, "further_charges_may_be_stable": true}, "ground_state": {"method": "r²SCAN", "program": "our DFT code", "energy_above_hull_meV_per_atom": 0, "magnetic_order": "none"}, "notes_on_the_results": {"notes": ["VASP then ran HSE06 on five of the defect's structures and on the perfect cell, with the atoms held. Those are the states that were stable in r²SCAN or might become so, and the hybrid hasn't tested any other charge. The valence-band top is the perfect cell's highest level, moved by r²SCAN's step from its k-point to the true top, and the gap of 1.2 eV is HSE06's by our DFT code. These values leave out spin–orbit coupling, which hardly changes the ground state's gap.", "A carrier is widely spread in the hybrid. In so small a cell its exchange with itself and the size correction then make its level too deep, so that isn't settled.", "A charge of +1 or +2 isn't counted, since its last carriers may belong to the host, and stay near the defect only in so small a cell. But it may be a real state of the defect.", "As the Fermi level rises through the gap, the defect's charge seems to go from +2 to +1, then 0, then −1. (+2/+1) isn't settled, and came out 0.01 eV above the valence-band top and 1.16 eV below the conduction-band bottom. (+1/0) isn't settled, and came out 0.51 eV above the valence-band top and 0.65 eV below the conduction-band bottom. (0/−1) lies 0.78 eV above the valence-band top and 0.39 eV below the conduction-band bottom.", "Counting from the valence-band top, the study from r²SCAN's energies, in the same gap, has (0/−1) at 0.86 eV.", "At a charge of +1, its 6 nearest P (at first 2.33 to 2.42 Å away) move by under 0.05 Å on average. At a charge of 0, with one unpaired electron and 46% of the atoms' spin on two P, its 6 nearest P (at first 2.33 to 2.42 Å away) move by under 0.05 Å on average. At a charge of +2, with one unpaired electron, its 6 nearest P (at first 2.33 to 2.42 Å away) move by up to 0.1 Å outwards and 0.1 Å inwards. At a charge of −1, with two unpaired electrons and 45% of the atoms' spin on three P, its 6 nearest P (at first 2.33 to 2.42 Å away) move about 0.05 Å inwards.", "At a charge of +2 a carrier has a wide orbital, which in so small a cell gains up to 0.12 eV too much by exchange with itself, so it may be bound that much less.", "That near the valence-band top, and at so high a charge, (+2/+1) may not lie in the gap at all, given the error of the correction for the cell's size.", "The study in r²SCAN has these doubts, which the hybrid hasn't tested. Two or more of the vacancy's holes can bond the anions around it in many ways, and the search began from few of those. In our tests on cations' vacancies a wider one lowered some states by over 1 eV, and changed the stable charges of 25 of 38, mostly by adding a positive one low in the gap. So at the charges that hold that many holes the energy may be too high, and a stable charge or a level may be missing or wrong.", "The remaining notes are on the crystal's structure and ground state.", "At its size, the gap in r²SCAN is typically 20 to 40% too narrow, by our tests, and can be under half the real one."], "on_the_method": {"known_error": "This sort of defect wasn't checked systematically, but donors' levels deeper than 0.1 eV were 0.3 eV from measured ones on average, and anion vacancies' 0.5 eV."}}, "run_times": {"this_property": ["Our DFT code, r²SCAN single point (12 atoms, 48 k-points): 7 s on 4 vCPUs (AMD EPYC).", "Our DFT code, HSE06 single point with band energies (12 atoms, 80 k-points, bands at 5 k-points): 1.7 min on 16 vCPUs (AMD EPYC).", "Our DFT code, r²SCAN single point with band energies (12 atoms, 96 k-points, bands at 4 k-points): 13 s on 4 vCPUs (AMD EPYC).", "Our DFT code, r²SCAN DFPT Γ-point phonons, permittivity and Born charges with their ground state (12 atoms, 80 k-points, further k-points of its own for the field's response): 34 s on 16 vCPUs (AMD EPYC).", "pydefect, finite-size charge corrections, 30 runs: 2 to 3 s each on 4 vCPUs (AMD EPYC), summing to 62 s.", "Its runs, timed or not, include those on the perfect crystal, and the semilocal search for the defect's structures."]}}